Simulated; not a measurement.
{"formula": "AlV2Se4", "space_group": "Fd-3m", "property": "band gap", "method": {"name": "HSE06, without phonons or spin–orbit coupling", "program": "dft", "known_error": "In our tests on 44 magnetic insulators of 3d metals, HSE06 missed the measured gap, mostly an edge of absorption, by 0.7 eV on average, and was usually too wide."}, "notes": ["Whether the gap is direct is judged in the zone of the magnetic cell, which is twice as large as the crystal's primitive cell and folds its bands.", "HSE06 can open a false gap in a magnetic chalcogenide, pnictide or intermetallic compound of V, Cr, Fe, Co or Ni that is really a metal, or make a real gap far too wide: in one of our tests three times the measured one.", "The remaining notes are on the crystal's structure and ground state.", "Without a U, r²SCAN can turn an insulating sulfide or selenide with moments into a metal, as r²SCAN did GaV₄S₈ in our tests, though most such metals had no gap in HSE06 either.", "r²SCAN can give a metal moments that are too large, or that the real one lacks, and can choose the wrong order."], "caution": "Some of these results are doubtful; see the notes after them.", "structure": {"origin_choice": 2, "cell": {"a": 10.608}, "sites": [["Al", "8a", 0.125, 0.125, 0.125], ["V", "16d", 0.5, 0.5, 0.5], ["Se", "32e", 0.2557, 0.2557, 0.2557]], "relaxed_in": "r²SCAN", "starting_structure": "a calculated one from the Alexandria database"}, "values": {"band_gap_eV": 0.52, "gap_type": "indirect", "least_direct_gap_eV": 1.29}, "ground_state": {"method": "r²SCAN", "program": "dft", "energy_above_hull_meV_per_atom": 31, "band_gap_eV": 0.0, "magnetic_order": "antiferromagnetic"}, "notes_on_the_results": {"notes": ["HSE06's state is the lower of two that were found with the d or f orbitals filled differently, by 22 meV per atom.", "The structure was relaxed as a metal's, since r²SCAN leaves it no gap."]}, "run_times": {"this_property": ["HSE06 single point with band energies, 2 runs (28 atoms, 32 k-points, bands at 2 k-points, spin-polarised): 79 s to 10 min each on 32 vCPUs.", "PBEsol+U single point, 2 runs (28 atoms, 4 k-points, spin-polarised): 18 to 66 s each on 4 vCPUs.", "PBEsol+U search for the lowest filling of the orbitals (28 atoms, 4 k-points, spin-polarised, light settings): 6.8 min on 16 vCPUs (AMD EPYC).", "Together these used 8.1 vCPU-hours."]}}